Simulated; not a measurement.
{"property": "local vibrational modes of a defect", "host": "germanium", "formula": "Ge", "defect": "Si on a site of Ge paired with Sn on a site of Ge", "symbol": "Si_Ge–Sn_Ge", "charge": "0", "space_group_of_the_host": "Fd-3m", "series": ["Local modes of Si on a site of Ge paired with another defect, in germanium", "Local modes of Si_Ge–Sn_Ge in germanium, by charge", "Local modes of Si_Ge–Sn_Ge(0) across hosts"], "method": "Every value is calculated by DFT, and not measured, in the plane-wave PAW program VASP 6.6.1, and is in the meta-GGA r²SCAN unless it's under another method's name. The cell has 64 sites, on the measured lattice (at 298 K, doi:10.1107/S0021889875010965), with a shifted 2×2×2 k-mesh, a cutoff of 500 eV and the PAW files Ge_d, Si and Sn_d. Each run began with a rough one in PBEsol. The form and spin that it starts from were the lowest at this charge in HSE06, in a search of many sites, shapes and spins in our DFT code, on an earlier build, in which this charge is stable for some Fermi levels. That leaves out states whose carrier spreads into the host's bands. Such a search misses a lower form in about 4% of cases. r²SCAN relaxed that start, and moved the light atom (Si#1) by ±0.02 Å along three axes. The other force constants began as the perfect supercell's in r²SCAN, with guessed springs for new bonds. Those that a local mode needs were then calculated, by further moves along it, until at least 95% of it lay along calculated moves. That analysis is by our own code. To compare methods, r²SCAN, the screened hybrid HSE06 and the GGAs PBEsol and RPBE were each set to relax the defect in a cell of 64 sites with one k-point, and to move it there along the highest of those modes, up to three (only the highest of a degenerate set), allowing for a small change in their shape. All keep that one lattice. Each method's own would change its values. There is no dispersion term, spin–orbit coupling, temperature or zero-point expansion of the lattice.", "lab_check": "For modes of heavier atoms, r²SCAN passed a check against 45 measured lines in semiconductors, with none in an oxide. It found no mode for one. Its harmonic values of the rest were 2.0% off on average and 9% at worst, and its changes between defects in one host were 8% off, with the right sign in 269 of the 270 that were over 3%. HSE06 was about 2% off, and PBEsol and RPBE 3 to 4% too low. Over both H and heavier atoms, 45 isotope shifts were 4.6% off. Most of the measured lines were read in abstracts, reviews and tables, and no mode in a gap of the host's bands was among them.", "known_error": "No larger cell was tried in this host. In silicon, a cell of this size with this k-mesh mostly gave wavenumbers up to 3% lower than one of 216 sites, and another structure for H beside Pt or Ag. Harder PAW files at 950 eV changed 115 defects' modes by 0.5% on average and 7% at most. Moving every atom changed three defects' by at most 0.2%. A mode near a band's edge can count as local in one cell and not in another, and one can be missed if it's weakly localised, above all in a gap, or if it lies mostly on a displaced neighbour. Under 1,000 cm⁻¹ HSE06's values, which come from its forces, are now and then rough. ", "definitions": "A local mode here lies outside the perfect crystal's phonon bands (over 1% above their top, or in a gap and 2.5% clear of them), and has at least 30% of its kinetic energy on the light atoms and their neighbours. The defect's other atoms may have modes of their own, which are given apart, and only where they were calculated and lie over 2% above the bands. The point group is that of the atoms within about 3 Å of the defect, to 0.05 Å. Modes that it makes degenerate are given as one, at their mean, since the cell's shape and its k-points can split them, and can lower the point group too. Wavenumbers are harmonic unless they're called anharmonic, and are for each element's commonest isotope. Whether a mode shows in infrared absorption or Raman scattering isn't calculated. A light atom's force constants and own wavenumbers are with every other atom held, along its three principal axes, and aren't lines of a spectrum. Its quartiles are those of the wavenumbers among which its kinetic energy along that axis is shared once all atoms move. Inside the host's bands these are rough, since they rest mostly on the perfect crystal's force constants, and are no sharp lines. A small v is a vacancy.", "structure_in_r²SCAN": {"shape": "One Si lies on a 4-fold site of Ge, with 3 Ge at 2.39 Å and 1 Sn at 2.55 Å. One Sn lies on a 4-fold site of Ge, with 1 Si at 2.55 Å and 3 Ge at 2.58 Å. Those two atoms are 2.55 Å apart.", "point_group": "C3v", "atoms_Å": {"Si#1": "0.000 0.000 0.000", "Ge#2": "-1.459 1.342 -1.342", "Ge#3": "1.341 -1.459 -1.342", "Ge#4": "1.341 1.342 1.459", "Sn#5": "-1.469 -1.470 1.470"}, "largest_force_left_eV/Å": 0.002}, "electrons_in_r²SCAN": {"net_spin_μB": 0, "least_gap_within_one_spin_at_the_k_point_eV": 0.94, "energies_of_other_net_spins_above_it_unrelaxed_with_64_sites_and_one_k_point_eV": {"2 μB": 0.84}}, "top_of_the_host's_phonon_bands_in_r²SCAN": "297 cm⁻¹, from the force constants of a perfect cell of 216 sites.", "local_modes": [{"r²SCAN_wavenumber_cm⁻¹": 389, "degeneracy": 2, "split_in_this_cell_into_cm⁻¹": [389, 389], "lies": "31% above the host's phonon bands", "shares_of_its_kinetic_energy": {"Si#1": 0.79, "Ge#3": 0.07, "Ge#4": 0.07, "Ge#2": 0.07}, "isotopes_in_r²SCAN": [{"change": "³⁰Si in place of ²⁸Si at Si#1", "wavenumber_cm⁻¹": 379, "shift_cm⁻¹": -10.4}], "by_method_with_64_sites_and_one_k_point_cm⁻¹": {"r²SCAN": 396, "HSE06": 403, "PBEsol": 388, "RPBE": 398, "r²SCAN with harder PAW files at 950 eV": 397}, "methods'_range_as_%_of_their_mean": 3.7}, {"r²SCAN_wavenumber_cm⁻¹": 377, "degeneracy": 1, "lies": "27% above the host's phonon bands", "motion": "It mainly stretches Sn#5–Si#1.", "shares_of_its_kinetic_energy": {"Si#1": 0.85, "Sn#5": 0.09, "Ge#2": 0.02}, "moves_for_a_longest_of_1": {"Si#1": "0.57 0.58 -0.58", "Ge#2": "0.03 -0.06 0.06", "Ge#3": "-0.06 0.02 0.06", "Ge#4": "-0.06 -0.06 -0.02", "Sn#5": "-0.09 -0.09 0.09"}, "changes_of_bonds_with_those_moves": {"Si#1–Ge#2": -0.39, "Si#1–Ge#3": -0.37, "Si#1–Ge#4": -0.38, "Si#1–Sn#5": 1.15}, "direction_of_Si#1's_move": "0° from a ⟨111⟩ direction", "isotopes_in_r²SCAN": [{"change": "³⁰Si in place of ²⁸Si at Si#1", "wavenumber_cm⁻¹": 367, "shift_cm⁻¹": -10.8}], "by_method_with_64_sites_and_one_k_point_cm⁻¹": {"r²SCAN": 366, "HSE06": 371, "PBEsol": 355, "RPBE": 362, "r²SCAN with harder PAW files at 950 eV": 366}, "methods'_range_as_%_of_their_mean": 4.6}], "light_atoms_in_r²SCAN": [{"atom": "Si#1", "neighbours_Å": {"Ge#2": 2.393, "Ge#3": 2.393, "Ge#4": 2.393, "Sn#5": 2.545}, "principal_axes": [{"axis": "-0.05 -0.69 -0.72", "force_constant_eV/Å²": 12.8, "own_wavenumber_cm⁻¹": 353, "quartiles_cm⁻¹": [390, 390, 390]}, {"axis": "0.92 -0.32 0.23", "force_constant_eV/Å²": 12.8, "own_wavenumber_cm⁻¹": 353, "quartiles_cm⁻¹": [390, 390, 390]}, {"axis": "-0.39 -0.65 0.65", "force_constant_eV/Å²": 12.7, "own_wavenumber_cm⁻¹": 352, "quartiles_cm⁻¹": [380, 380, 380]}]}], "bonds_by_method_with_64_sites_and_one_k_point_Å": {"mean from Si#1 to Ge#2, Ge#3 and Ge#4": {"r²SCAN": 2.391, "HSE06": 2.391, "PBEsol": 2.391, "RPBE": 2.386, "r²SCAN with harder PAW files at 950 eV": 2.392}}, "host_crystal": {"primitive_cell_Å": ["0.0000 2.8289 -2.8289", "-2.8285 -2.8288 0.0000", "0.0000 2.8289 2.8289"], "supercell_matrices": {"64 sites": [[2, 4, 2], [2, 0, 2], [2, 0, -2]]}}, "run_times": ["r²SCAN relaxation, force constants and local modes, in VASP, in the small cell, on a 2×2×2 k-mesh (64 atoms): 2,449 s on 32 vCPUs (Intel Xeon).", "r²SCAN relaxation and displacements, in VASP, in the small cell (64 atoms): 1,021 s on 16 vCPUs (AMD EPYC).", "HSE06 relaxation and displacements, in VASP, in the small cell (64 atoms): 1,896 s on 32 vCPUs (AMD EPYC).", "PBEsol relaxation and displacements, in VASP, in the small cell (64 atoms): 617 s on 16 vCPUs (AMD EPYC).", "RPBE relaxation and displacements, in VASP, in the small cell (64 atoms): 718 s on 16 vCPUs (AMD EPYC).", "r²SCAN relaxation and displacements, in VASP, in the small cell, with harder PAW files at 950 eV (64 atoms): 3,133 s on 16 vCPUs (AMD EPYC).", "r²SCAN single point at another spin, in VASP, in the small cell (64 atoms): 168 s on 32 vCPUs (Intel Xeon)."]}